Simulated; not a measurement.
{"formula": "NbOCl2", "space_group": "C2/m", "property": "spin–orbit splittings at the band edges", "method": {"name": "r²SCAN with spin–orbit coupling", "program": "dft", "known_error": "In our tests on 11 semiconductors with no atom heavier than tellurium, r²SCAN's split-off energies were typically 5% under the measured ones (in Carrier and Wei, arXiv:cond-mat/0403409), while its gaps are usually too narrow, and its spin splittings have had only one test against measurement (Sakano et al., arXiv:1205.3005)."}, "notes": ["The bands, and so the gap, were made self-consistent with spin–orbit coupling, with no atom moved.", "The crystal has an inversion, which with time reversal keeps every level twofold, so no band's spins are split.", "Coordinates of k are in the reciprocal axes of the conventional cell."], "caution": "The crystal's structure or ground state is in some doubt; see the notes after the results.", "structure": {"cell": {"a": 12.937, "b": 3.83, "c": 6.707, "beta": 105.64}, "sites": [["Nb", "4i", -0.0001, 0, 0.2187], ["O", "4i", 0.4976, 0, 0.2285], ["Cl", "4i", 0.1353, 0, 0.5687], ["Cl", "4i", 0.1562, 0, 0.0828]], "relaxed_in": "r²SCAN+rVV10", "starting_structure": "a calculated one from the Open Quantum Materials Database"}, "values": {"r²SCAN_gap_without_the_coupling_eV": 0.91, "r²SCAN_gap_with_the_coupling_eV": 0.91, "valence_top_at": "near k = (0.83, 0.39, 0.17)", "conduction_bottom_at": "zone-boundary point k = (1, 0, −0.5)", "valence_spin_splitting_meV": 0, "valence_spin_splitting_coefficient_α_eV_Å": 0, "conduction_spin_splitting_meV": 0, "conduction_spin_splitting_coefficient_α_eV_Å": 0}, "ground_state": {"method": "r²SCAN+rVV10", "program": "dft", "energy_above_hull_meV_per_atom": 0, "magnetic_order": "none"}, "notes_on_the_results": {"notes": ["Without the coupling, neither edge is a threefold level that lies clear of the other bands, so no split-off energy is given.", "The remaining notes are on the crystal's structure and ground state.", "At its size, the gap in r²SCAN+rVV10 is typically 20 to 40% too narrow, by our tests, and can be under half the real one."]}, "run_times": {"this_property": ["r²SCAN single point, 2 runs (8 atoms): 6 s (72 k-points) and 9 s (240 k-points) on 4 vCPUs (AMD EPYC).", "r²SCAN single point with band energies (8 atoms, 144 k-points, bands at 239 k-points): 7 s on 16 vCPUs (AMD EPYC).", "r²SCAN single point with band energies, 2 runs (8 atoms, 144 k-points): 8 s (bands at 11 k-points) and 11 s (bands at 53 k-points) on 4 vCPUs (AMD EPYC).", "r²SCAN+SOC single point with band energies (8 atoms, 108 k-points, with a search for the band edges over many further k-points): 20 s on 16 vCPUs (Intel Xeon).", "Together these used 9.5 vCPU-minutes."]}}